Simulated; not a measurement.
{"material": "amorphous Si₅₁Li₃₄Ge₁₅ oxide", "nominal_atomic_percent": {"Ge": 6.02, "Li": 13.65, "O": 59.84, "Si": 20.48}, "how_its_cells_were_made": "The learned potential PET-MAD-S 1.6 cooled 6 melts of about 102 atoms (starting temperature 4000 to 4400 K) at 110 to 120 K/ps, with its pressure corrected to DFT's, to 45% of their starting temperature, and then to 300 K in a few ps. VASP, in r²SCAN+rVV10 without spin, then relaxed each glass's atoms and volume at 0 K. Springs kept the hot anions from pairing. So fast a quench leaves more disorder than a real glass has, and the composition may really crystallise or unmix.", "cell": "Number 5 of 6. One cell's values scatter about the glass's.", "atoms_in_the_cell": {"Ge": 6, "Li": 14, "O": 61, "Si": 21}, "structure": {"method": "A learned potential's quench, last relaxed in r²SCAN+rVV10 by our DFT code.", "cubic_cell_side_angstrom": 11.014, "positions_angstrom": {"Ge": [[5.2, 7.53, 5.79], [2.77, 3.52, 3.23], [8.18, 5.42, 8.01], [7.66, 7.56, 4.08], [10.98, 10.73, 1.21], [10.84, 2.29, 3.08]], "Li": [[2.62, 6.46, 4.16], [0.47, 8.46, 8.03], [10.27, 3.47, 10.55], [1.93, 0.32, 3.41], [7.64, 2.91, 9.93], [0.92, 4.65, 8.86], [7.68, 8.41, 1.21], [8.26, 3.01, 1.38], [2.4, 7.18, 7.23], [9.11, 4.75, 4.84], [2.89, 6.09, 1.26], [10.74, 2.47, 7.65], [6.25, 5.66, 2.36], [4.55, 7.68, 2.66]], "O": [[8.73, 1.57, 7.68], [5.47, 9.07, 9.07], [7.87, 3.72, 7.99], [1.77, 2.12, 3.31], [9.01, 2.18, 3.17], [6.7, 7.74, 2.69], [8.91, 6.33, 3.64], [4.13, 7.46, 4.49], [8.55, 9.0, 4.55], [2.35, 4.5, 4.63], [2.27, 4.37, 1.77], [2.35, 7.35, 2.48], [10.82, 10.24, 5.45], [0.42, 2.67, 9.36], [3.44, 2.17, 7.34], [10.83, 3.49, 4.43], [1.77, 9.47, 3.99], [0.42, 5.89, 5.32], [0.01, 5.44, 2.39], [7.77, 1.12, 5.53], [6.99, 9.99, 0.13], [6.62, 6.2, 8.02], [10.17, 7.95, 6.41], [10.93, 3.06, 1.47], [4.54, 10.94, 10.74], [8.95, 6.26, 9.35], [6.02, 2.37, 6.98], [0.69, 6.52, 7.92], [6.66, 0.01, 8.01], [8.86, 10.65, 9.45], [5.01, 8.37, 0.44], [0.03, 0.53, 2.75], [5.12, 2.21, 9.48], [6.78, 6.8, 5.4], [9.23, 6.83, 1.02], [4.06, 10.71, 7.64], [8.05, 1.52, 0.14], [4.62, 6.32, 9.78], [7.85, 3.43, 5.29], [1.76, 8.8, 6.68], [0.61, 5.0, 10.79], [8.57, 4.32, 10.98], [9.31, 5.58, 6.7], [0.8, 3.76, 6.86], [8.79, 9.91, 7.03], [4.47, 3.4, 3.34], [10.78, 8.01, 2.89], [6.95, 6.56, 0.03], [1.69, 0.54, 8.44], [9.33, 10.21, 0.96], [4.29, 6.78, 7.17], [6.71, 3.94, 1.99], [0.46, 0.47, 10.76], [4.7, 6.07, 1.42], [2.19, 0.27, 5.84], [4.87, 2.09, 1.13], [2.73, 1.82, 10.55], [5.71, 9.09, 6.39], [6.46, 1.76, 3.34], [1.23, 9.55, 1.43], [4.63, 4.36, 8.07]], "Si": [[5.49, 9.65, 10.59], [4.82, 2.76, 7.96], [9.55, 9.3, 5.78], [8.45, 5.89, 10.88], [7.64, 2.47, 6.7], [4.32, 1.53, 10.74], [7.78, 2.07, 4.23], [5.07, 5.88, 8.29], [1.4, 9.84, 5.56], [0.71, 4.5, 1.25], [5.66, 2.83, 2.37], [1.32, 1.44, 9.79], [8.28, 0.04, 8.01], [5.48, 9.97, 7.71], [10.0, 6.66, 2.46], [0.89, 4.29, 5.39], [8.3, 10.99, 10.94], [10.72, 6.45, 6.68], [5.33, 6.77, 0.16], [2.83, 0.67, 7.29], [1.32, 8.52, 2.7]]}}, "density": {"method": "The volume that VASP's r²SCAN+rVV10 gave after the learned potential's quench.", "known_error": "It was 4% from the measured density (root mean square) in 45 oxide glasses and dense films.", "g_per_cm3": 2.61}, "thermal_conductivity": {"method": "Calculated by the harmonic theory of Allen and Feldman, in r²SCAN+rVV10 without spin, by our plane-wave PAW DFT code. That relaxed the cell's atoms again at its volume, to 0.003 eV/Å, and found its force constants by perturbation theory, at 500 eV and Γ. They were interpolated to 4×4×4 wavevectors, with the long-ranged forces of the Born charges. A mode's diffusivity sums its couplings to the others by the heat flux, and we gave that sum's delta function a Gaussian's standard deviation of 1.4 meV, which is four spacings of the lower half of the modes. The modes have Bose–Einstein statistics, and the structure is frozen at every temperature. Anharmonicity, the long free paths of sound waves, any electrons' heat and a film's interfaces are left out.", "known_error": "It usually reads low, and it failed its check on films. For about 55 bulk oxide glasses at room temperature, it gave a median 0.8 of the measured value, and 0.65 to 1.1 for eight in ten. About a quarter of those were measured as diffusivities, which we multiplied by our own heat capacities. For 19 oxide and nitride films the median was 0.8 too, but that range was 0.5 to 1.6, and it predicted the changes between one laboratory's films no better than assuming none. In–Zn and In–Ga–Zn oxides read 0.45 to 0.75, and no oxide of Hf or Zr could be checked. Other temperatures are nearly unchecked, and the cold values can be much lower still, as Si₃N₄'s was at 100 K.", "at_300_k_w_per_m_k": 0.849, "along_x_y_and_z_at_300_k_w_per_m_k": [0.863, 0.815, 0.868], "by_temperature_w_per_m_k": {"100 K": 0.429, "150 K": 0.596, "200 K": 0.71, "250 K": 0.79, "300 K": 0.849, "400 K": 0.927, "500 K": 0.975, "600 K": 1.01}}, "dielectric_response": {"method": "Perturbation theory in r²SCAN+rVV10 by our DFT code, on a shifted 2×2×2 mesh, with the ions' part from the harmonic modes at Γ. One soft mode can dominate that part in a cell.", "known_error": "These weren't themselves checked against measurements. In 356 oxide cells both constants were a median 2% above those of a method in VASP, whose static constant erred by about 25% against measured oxides. That one was 1.6 to 1.8 times too high for five of nine films with much La or Zr, and only 0.4 to 0.6 of the four highest measured constants, those of Nb₂O₅, SrTa₂O₆, LaLuO₃ and a bismuth borate.", "electronic_dielectric_constant": 2.38, "static_dielectric_constant": 6.08, "mean_born_charges_e": {"Ge": 3.15, "Li": 1.06, "O": -1.65, "Si": 3.18}}, "run_times": ["r²SCAN+rVV10 relaxation, perturbation theory with a field and Allen–Feldman sums in our DFT code (102 atoms): 468 s on 16 vCPUs (AMD EPYC)."]}